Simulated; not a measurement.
{"formula": "Mg2NbN3", "space_group": "C2/m", "property": "dielectric response", "method": {"name": "r²SCAN perturbation theory, at 0 K", "program": "dft", "known_error": "In our tests against measurements, in r²SCAN, electronic permittivities over 5, in transition metals' compounds, were typically 16% too high (12 crystals)."}, "notes": ["In our tests on crystals that have gaps under 1.5 eV and no Pb or Bi, the electronic permittivity was up to 40% off.", "The indices and the reflectance, at normal incidence, hold well below the gap and above the vibrations, and the polarisability is by Clausius and Mossotti's relation. A single permittivity is a mean over directions, and the single index and the reflectance follow from the mean electronic permittivity. The principal indices are listed lowest first, and the birefringence is their spread.", "Tensors have x along a and y in the plane of a and b, and a Born tensor is that of the atom at its site's listed position, with a row for each direction of the field. An element's sites are numbered in the structure's order.", "The listed frequencies are harmonic, at Γ and transverse, with each degenerate set given once, and a negative one is imaginary. Stability away from Γ wasn't calculated.", "The remaining notes are on the crystal's structure and ground state.", "The gap in r²SCAN is typically 20 to 30% too narrow, by our tests."], "caution": "Some of these results are doubtful; see the notes after them.", "structure": {"cell": {"a": 5.356, "b": 9.261, "c": 5.347, "beta": 109.67}, "sites": [["Mg", "2a", 0, 0, 0], ["Mg", "2d", 0, 0.5, 0.5], ["Mg", "4g", 0, 0.3368, 0], ["Nb", "4h", 0, 0.1682, 0.5], ["N", "4i", 0.2322, 0, 0.7388], ["N", "8j", 0.2484, 0.1738, 0.2666]], "relaxed_in": "r²SCAN", "starting_structure": "a calculated one from the Materials Project"}, "values": {"static_permittivity": null, "electronic_permittivity": 8.35, "ionic_permittivity": null, "refractive_index": 2.89, "principal_refractive_indices": [2.591, 3.01, 3.045], "birefringence": 0.454, "reflectance_below_the_gap": 0.236, "electronic_polarisability_Å3_per_formula_unit": 10.6, "static_permittivity_tensor": null, "electronic_permittivity_tensor": [[9.26, 0, 0.14], [0, 9.06, 0], [0.14, 0, 6.72]], "born_charges_e": [{"site": "Mg1", "mean": 2.31, "tensor": [[1.4, 0, 0.05], [0, 2.4, 0], [0, 0, 3.12]]}, {"site": "Mg2", "mean": 1.79, "tensor": [[2.27, 0, 0.01], [0, 2.35, 0], [-0.07, 0, 0.75]]}, {"site": "Mg3", "mean": 2.29, "tensor": [[2.11, 0, -0.01], [0, 1.62, 0], [0, 0, 3.13]]}, {"site": "Nb", "mean": 6.92, "tensor": [[8.45, 0, 0.1], [0, 8.16, 0], [0.17, 0, 4.17]]}, {"site": "N1", "mean": -3.8, "tensor": [[-3.0, 0, -0.65], [0, -5.19, 0], [-0.59, 0, -3.22]]}, {"site": "N2", "mean": -3.73, "tensor": [[-4.69, -1.07, 0.27], [-0.95, -3.48, -0.54], [0.22, -0.48, -3.01]]}], "infrared_active_frequencies_cm-1": [85, 107, 238, 278, 280, 295, 333, 343, 366, 372, 392, 451, 477, 508, 544, 552, 573, 706], "permittivity_that_each_adds": null, "other_optical_frequencies_cm-1": [-82, 255, 260, 299, 371, 373, 420, 436, 518, 524, 527, 544, 568, 569, 701], "highest_polar_longitudinal_frequency_cm-1": 716}, "ground_state": {"method": "r²SCAN", "program": "dft", "energy_above_hull_meV_per_atom": 17, "magnetic_order": "none"}, "notes_on_the_results": {"notes": ["The static permittivity is too unsure to count as a result. A vibration at Γ is imaginary, at 82i cm⁻¹, so in r²SCAN the crystal would distort, unless zero-point motion or heat holds it. The ions' response holds only at a minimum. Moving the atoms along the vibration at 82i cm⁻¹ would lower the space group to P-1. As calculated, the static permittivity would be 165 along b, and from 25.4 to 267 in the plane of a and c, with a mean of 152.", "The lowest optical vibration's kinetic energy is 97% Nb, and the highest one's 100% N.", "The structure's symmetry forbids piezoelectricity.", "The remaining notes are on the crystal's structure and ground state.", "The crystal lies 17 meV per atom above another structure of this formula, one from the Materials Project in space group C2/c."]}, "run_times": {"this_property": ["r²SCAN DFPT Γ-point phonons, permittivity and Born charges with their ground state (12 atoms, 5×5×5 k-mesh, further k-points of its own for the field's response): 42 s on 16 vCPUs (Intel Xeon)."]}}